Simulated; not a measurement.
{"what": "The passage of one Bi atom through graphene with a divacancy whose 4 rim atoms each carry one H.", "series": ["Metals through graphene with a divacancy whose 4 rim atoms each carry one H (the metal changes)", "Bi through openings in graphene (the opening changes)"], "method": "Plane-wave PAW DFT in our DFT code, with a smooth cutoff about 510 eV, Gaussian smearing of 0.05 eV, a dipole correction and a search for lower electronic states at each minimum and top. Structures, and every value that names no other method, are from r²SCAN+rVV10 on a shifted 2×2 k-mesh, at its own lattice constant. The values of HSE06+rVV10, rev-vdW-DF2, RPBE are single points at those structures, and not their own minima or saddles. HSE06's rVV10 has our DFT code's own fitted damping. RPBE has no dispersion. Each value under energies includes the change that r²SCAN+rVV10 gave on a shifted 4×4 k-mesh. The periodic cell is neutral, with one guest, and the sheet free-standing, with no substrate, metal film or field. Energies are static, with no zero-point or thermal terms, and with collinear spin and no spin–orbit coupling.", "search": "The learned potential PET-MAD-S 1.6 proposed the structures: it dropped the atom on up to ten spots of each face (or of one, where they're alike) and put it at 16 random places in the sheet, all within 2.5 Å of the defect's middle, and relaxed 10 ways through, of which 1 had its minima relaxed in DFT. The minima and tops given here were then relaxed in r²SCAN+rVV10, with every atom free and the cell fixed, the tops by a climbing elastic band. The atom was also dropped into the widest channel in r²SCAN+rVV10 itself. The path is the lowest over all those hops, which may be joined through copies by symmetry. Hops that looked far lower than the highest weren't climbed. No path was tried on which the atom stays behind in place of one of the sheet's, so a lower route may exist.", "lab_check": "The barriers are unchecked, as we found no measured one for a metal's passage through a known opening. Against related measurements, mostly on supported sheets or bulk crystals, r²SCAN+rVV10 missed two of our marks. Taking a top under the free atom's energy plus 0.3 eV as passable, it gave 4 of 5 reported outcomes (3 of them inferred with DFT's help), but not the only one that was blocked, Au at bilayer silica. For K on graphene it gave a binding 46% (0.46 eV) stronger, and a height just over 7% lower, than those on graphite, against marks of 25% and 7%. It met our marks on 6 bond lengths in graphene's holes (1.2% off on average; 4 are EXAFS fits of N-doped carbon powders) and on adatoms' sites and magnetism (5 of 6 right, but not Co's site).", "known_errors": "The search can miss a lower path or minimum. A second one, with other random starts and twice the effort, moved 5 of 58 random cases' barriers by over 0.1 eV: one down by 0.4 eV (53%), and four up by 8 to 14%. Another learned potential led DFT to a barrier over 0.1 eV lower in 2 of 27 (by 4 to 5%), and to such a deeper minimum in 1 of 28 (by 7% of its binding). Cells about twice as large moved 10 barriers by 0.05 eV on average (1.5% of their mean, but 45% of the smallest), and their binding energies by up to 7%, though the cases that depend most on the k-mesh weren't among them. In 4 cases VASP, on the same structures, differed by up to 0.02 eV in the barrier (at most 8%) and up to 0.13 eV in the binding energy (29% of that one).", "definitions": "A minimum counts if the guest has pulled none of the sheet's atoms from its place and lies within 3.3 Å of the defect's axis, or else only where no other was found. A landing is the lowest such one that an atom dropped from that side relaxed into, which can lie within the sheet, or at which the proposed paths stopped at over 0.5 Å from the middle on that side, if the way from there has the same top. A barrier is the path's top over that landing, so it leaves out the energy to get away again afterwards. The binding energy is the free atom's and the empty sheet's, less that of the deepest minimum that counts, which needn't lie on the path. A height is over the sheet's middle plane, as that lies about the atom. The solid metal is rhombohedral Bi.", "empty_sheet": {"cell": "C70H4", "unstrained_lattice_constant_A": 2.455, "faces_are_alike": true, "widest_straight_channel_radius_to_the_nuclei_A": 1.35, "buckling_A": 1.16, "cell_moment_muB": {"r²SCAN+rVV10": 0.0, "HSE06+rVV10": 0.0, "rev-vdW-DF2": 0.0, "RPBE": 0.0}, "work_function_of_the_upper_face_eV": 4.27, "about": "This is the lowest form that was found from starts near the plain cut. One whose atoms have hopped to other sites could be lower.", "largest_move_as_the_opening_relaxed_A": 1.48}, "free_atom_moment_muB": {"r²SCAN+rVV10": 3.0, "HSE06+rVV10": 3.0, "rev-vdW-DF2": 3.0, "RPBE": 3.0}, "energies": {"barrier_from_above_eV": {"r²SCAN+rVV10": 3.8, "HSE06+rVV10": 3.75, "rev-vdW-DF2": 3.6, "RPBE": 3.68}, "binding_energy_eV": {"r²SCAN+rVV10": -0.06, "HSE06+rVV10": 0.05, "rev-vdW-DF2": 0.25, "RPBE": -0.33}, "top_over_the_free_atom_eV": {"r²SCAN+rVV10": 3.86, "HSE06+rVV10": 3.7, "rev-vdW-DF2": 3.35, "RPBE": 4.01}, "deepest_minimum_over_the_solid_metal_eV": {"r²SCAN+rVV10": 2.61}, "top_over_the_solid_metal_eV": {"r²SCAN+rVV10": 6.4}, "deepest_minimum_over_an_adatom_on_the_perfect_sheet_eV": {"r²SCAN+rVV10": 0.24, "HSE06+rVV10": 0.14, "rev-vdW-DF2": -0.07, "RPBE": 0.21}, "top_over_an_adatom_on_the_perfect_sheet_eV": {"r²SCAN+rVV10": 4.03, "HSE06+rVV10": 3.89, "rev-vdW-DF2": 3.54, "RPBE": 3.89}}, "agreement": {"barrier_from_above": "The 4 functionals span 0.20 eV (5% of r²SCAN+rVV10's value), and agree on the sign.", "binding_energy": "The 4 functionals span 0.58 eV, and differ in sign.", "top_over_the_free_atom": "The 4 functionals span 0.66 eV (17% of r²SCAN+rVV10's value), and agree on the sign."}, "rates": {"about": "log₁₀ of the passages a second of an atom at the upper landing, by Arrhenius's law with an assumed, and not calculated, attempt frequency of 10¹³ per second. It leaves out getting away on the far side, and the atom's leaving by easier ways.", "at_100_C": {"r²SCAN+rVV10": -38.3, "HSE06+rVV10": -37.6, "rev-vdW-DF2": -35.6, "RPBE": -36.7, "spread_in_decades": 2.7}, "at_400_C": {"r²SCAN+rVV10": -15.5, "HSE06+rVV10": -15.1, "rev-vdW-DF2": -14.0, "RPBE": -14.6, "spread_in_decades": 1.5}}, "landing_from_above": {"height_A": 2.61, "nearest_neighbours_A": {"C": [2.42, 2.48]}, "guest_hirshfeld_moment_muB": 1.07, "guest_bader_charge_e": 0.34, "largest_move_of_a_sheet_atom_A": 0.3, "cell_moment_muB": {"r²SCAN+rVV10": 1.0, "HSE06+rVV10": 1.0, "rev-vdW-DF2": 1.0, "RPBE": 1.0}, "work_function_of_the_upper_face_eV": 4.0}, "top_of_the_path": {"height_A": -0.0, "nearest_neighbours_A": {"C": [2.3, 2.3, 2.3, 2.3]}, "guest_hirshfeld_moment_muB": 0.73, "guest_bader_charge_e": 1.0, "largest_move_of_a_sheet_atom_A": 1.3, "cell_moment_muB": {"r²SCAN+rVV10": 1.0, "HSE06+rVV10": 1.0, "rev-vdW-DF2": 1.0, "RPBE": 1.0}, "work_function_of_the_upper_face_eV": 4.04, "energy_of_bending_the_sheet_alone_eV": 5.59}, "path": {"about": "From above to below, in r²SCAN+rVV10, without the finer mesh. Energies count from the landing from above, and the images' include the smearing's entropy.", "steps": [{"minimum_eV": 0.0, "height_A": 2.61, "nearest_neighbours_A": {"C": [2.42, 2.48]}}, {"hop": "not climbed, as it looked far lower than the highest"}, {"minimum_eV": 0.25, "height_A": 2.44, "nearest_neighbours_A": {"C": [2.48, 2.54]}}, {"hop": "not climbed, as it looked far lower than the highest"}, {"minimum_eV": 0.79, "height_A": 1.72, "nearest_neighbours_A": {"C": [2.3, 2.3]}}, {"hop": "climbed", "top_eV": 3.75, "images_height_A": [1.72, 1.54, 1.18, -0.0, -1.14, -1.53, -1.72], "images_eV": [0.79, 1.0, 1.82, 3.75, 1.93, 1.01, 0.79], "images_cell_moment_muB": [1.0, 1.0, 1.0, 1.0, 1.0, 1.0, 1.0]}, {"minimum_eV": 0.79, "height_A": -1.72, "nearest_neighbours_A": {"C": [2.3, 2.3]}}, {"hop": "not climbed, as it looked far lower than the highest"}, {"minimum_eV": 0.25, "height_A": -2.44, "nearest_neighbours_A": {"C": [2.48, 2.55]}}, {"hop": "not climbed, as it looked far lower than the highest"}, {"minimum_eV": 0.0, "height_A": -2.61, "nearest_neighbours_A": {"C": [2.42, 2.48]}}], "crosses_this_far_from_the_axis_A": 0.0}, "structures": {"about": "Cartesian positions in Å, from r²SCAN+rVV10, of the guest and of 24 of the sheet's atoms about its way.", "cell": [[14.728, 0.0, 0.0], [-7.364, 12.755, 0.0], [0.0, 0.0, 14.0]], "empty": ["C -1.83 2.49 0.25", "C -0.61 1.87 0.58", "C -1.84 3.91 0.16", "C 0.61 -1.87 -0.58", "C 1.83 -2.49 -0.25", "C 1.92 0.40 0.58", "C 3.07 -0.34 0.25", "C 0.61 2.52 0.52", "C 1.87 1.79 0.52", "C 0.62 3.92 0.30", "C 3.05 -1.76 0.00", "C 4.30 0.36 0.16", "C 3.08 2.50 0.30", "C -3.08 -2.50 -0.30", "C -3.07 0.34 -0.25", "C -1.92 -0.40 -0.58", "C -3.05 1.76 0.00", "C -0.62 -3.92 -0.30", "C -1.87 -1.79 -0.52", "C -0.61 -2.52 -0.52", "H -1.04 0.14 -0.86", "H -0.64 0.83 0.86", "H 1.04 -0.14 0.86", "H 0.64 -0.83 -0.86"], "landing_from_above": ["Bi -0.01 2.48 3.13", "C -1.86 2.49 0.36", "C -0.65 1.88 0.88", "C -1.85 3.90 0.25", "C 0.61 -1.87 -0.62", "C 1.83 -2.49 -0.29", "C 1.92 0.40 0.54", "C 3.07 -0.34 0.19", "C 0.64 2.53 0.74", "C 1.88 1.78 0.55", "C 0.62 3.94 0.42", "C 3.05 -1.76 -0.06", "C 4.30 0.36 0.12", "C 3.09 2.50 0.30", "C -3.08 -2.49 -0.30", "C -3.06 0.34 -0.19", "C -1.91 -0.39 -0.51", "C -3.04 1.77 0.04", "C -0.62 -3.92 -0.32", "C -1.87 -1.79 -0.51", "C -0.61 -2.52 -0.54", "H -1.01 0.15 -0.75", "H -0.64 0.81 0.97", "H 1.03 -0.15 0.82", "H 0.63 -0.84 -0.91"], "top_of_the_path": ["Bi 0.00 0.00 0.00", "C -1.84 2.49 0.40", "C -0.65 1.93 1.07", "C -1.84 3.90 0.28", "C 0.65 -1.93 -1.07", "C 1.84 -2.49 -0.40", "C 2.00 0.40 1.07", "C 3.08 -0.34 0.40", "C 0.66 2.59 0.95", "C 1.91 1.87 0.95", "C 0.64 3.95 0.58", "C 3.01 -1.74 0.00", "C 4.30 0.36 0.28", "C 3.10 2.53 0.58", "C -3.10 -2.53 -0.58", "C -3.08 0.34 -0.40", "C -2.00 -0.40 -1.07", "C -3.01 1.74 0.00", "C -0.64 -3.95 -0.58", "C -1.91 -1.87 -0.95", "C -0.66 -2.59 -0.95", "H -1.66 0.06 -1.99", "H -0.88 1.41 2.00", "H 1.66 -0.06 1.99", "H 0.88 -1.41 -1.99"]}, "run_times": ["relaxation with r²SCAN+rVV10 in our DFT code (2 atoms): 4 s on 8 vCPUs (AMD EPYC).", "starting structures, relaxed by the learned potential PET-MAD-S 1.6 (74 atoms): 76 s on 4 vCPUs (AMD EPYC).", "r²SCAN+rVV10 relaxations in our DFT code, with searches for lower electronic states, 22 runs (74 to 75 atoms): 94 to 441 s each on 16 vCPUs (AMD EPYC).", "a search for resting places and paths, by the learned potential PET-MAD-S 1.6 (75 atoms): 1,590 s on 8 vCPUs (AMD EPYC).", "r²SCAN+rVV10 climbing elastic band in our DFT code, with a search for lower electronic states at its top (75 atoms): 583 s on 16 vCPUs (AMD EPYC).", "single points in our DFT code, with searches for lower electronic states, by r²SCAN+rVV10, rev-vdW-DF2, RPBE, 4 runs (1 to 75 atoms): 55 to 448 s each on 16 vCPUs (AMD EPYC).", "HSE06+rVV10 single point in our DFT code, started from r²SCAN+rVV10's, with searches for lower electronic states, 4 runs (1 to 75 atoms): 16 to 33 s each on one H200.", "single points in our DFT code, with searches for lower electronic states, by r²SCAN+rVV10 (74 atoms): 150 s on 16 vCPUs (AMD EPYC).", "r²SCAN+rVV10 relaxation of the solid metal in our DFT code (2 atoms): 11 s on 8 vCPUs (AMD EPYC)."]}